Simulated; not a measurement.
{"formula": "Rb2LiZnF6", "space_group": "R-3m", "property": "electric field gradients and quadrupole couplings", "method": {"name": "r²SCAN", "program": "dft", "known_error": "In our tests on 74 crystals, none a known magnet or with a U, 83 quadrupole couplings lay typically 10% from the measured ones, but small ones can be far off, and in four salts with nearly degenerate d orbitals Fe's Mössbauer splittings were mostly 1.6 to 3 times too large."}, "notes": ["The gradients are for atoms at rest. Vzz is the tensor's principal value of largest size. A coupling is the size of eQVzz/h, for the isotope's tabulated quadrupole moment Q (Stone, IAEA, INDC(NDS)-0833, 2021). A site's number counts its element's sites in the structure's order.", "The gradients are those of the magnetic state, whose order, uneven filling of the orbitals or slight distortion can give a site a gradient or an asymmetry that the structure's symmetry forbids. Where it makes a site's atoms differ, the largest is given. An NQR line leaves out the hyperfine field of that order, which would split it.", "The remaining notes are on the crystal's structure and ground state.", "Without a U, r²SCAN can turn an insulating oxide or halide with moments into a metal.", "r²SCAN can give a metal moments that are too large, or that the real one lacks, and can choose the wrong order."], "caution": "Some of these results are doubtful; see the notes after them.", "structure": {"cell": {"a": 5.835, "c": 28.654}, "sites": [["Rb", "6c", 0, 0, 0.1256], ["Rb", "6c", 0, 0, 0.287], ["Li", "6c", 0, 0, 0.4047], ["Zn", "3a", 0, 0, 0], ["Zn", "3b", 0, 0, 0.5], ["F", "18h", 0.1499, 0.8501, 0.4589], ["F", "18h", 0.1607, 0.8393, 0.039]], "relaxed_in": "r²SCAN", "starting_structure": "a guess, made by putting other elements into another crystal's structure, and relaxing or resizing it with learned potentials"}, "values": {"sites": {"Rb1": {"Vzz_1e21_V_per_m2": 0.66, "asymmetry": 0.0, "isotope": "87Rb", "quadrupole_coupling_size_MHz": 2.12, "highest_NQR_line_MHz": 1.06}, "Rb2": {"Vzz_1e21_V_per_m2": 1.56, "asymmetry": 0.0, "isotope": "87Rb", "quadrupole_coupling_size_MHz": 5.04, "highest_NQR_line_MHz": 2.52}, "Li": {"Vzz_1e21_V_per_m2": 0.05, "asymmetry": 0.0, "isotope": "7Li", "quadrupole_coupling_size_MHz": 0.052, "highest_NQR_line_MHz": 0.026}, "Zn1": {"Vzz_1e21_V_per_m2": 0.35, "asymmetry": 0.0, "Vzz_axis": "along c", "isotope": "67Zn", "quadrupole_coupling_size_MHz": 1.04, "highest_NQR_line_MHz": 0.312}, "Zn2": {"Vzz_1e21_V_per_m2": -1.02, "asymmetry": 0.0, "Vzz_axis": "along c", "isotope": "67Zn", "quadrupole_coupling_size_MHz": 3.01, "highest_NQR_line_MHz": 0.904}, "F1": {"Vzz_1e21_V_per_m2": 13.7, "asymmetry": 0.12}, "F2": {"Vzz_1e21_V_per_m2": 11.9, "asymmetry": 0.01}}}, "ground_state": {"method": "r²SCAN", "program": "dft", "energy_above_hull_meV_per_atom": 7, "magnetic_order": "ferromagnetic", "kind_of_order_is_decided_in_this_method": false}, "notes_on_the_results": {"notes": ["At Rb1, Rb2, Li, F1 and F2, a coarser mesh of k-points may change the gradient by up to a quarter, or by 0.04 × 10²¹ V/m² where it is small.", "The remaining notes are on the crystal's structure and ground state.", "The magnetic order is undecided, since the lowest states are too close to rank with confidence.", "The Zn ions lie on a symmetry axis and, by a rough count from the net moment, may have their d level partly filled. Uniform strains that split it led to no clearly lower state, but no run started from a Jahn–Teller distortion that alternates from ion to ion. So r²SCAN could have missed a gap that needs such a distortion, or an order of the orbitals or charges."]}, "run_times": {"this_property": ["r²SCAN single point with electric field gradients, 2 runs (20 atoms, spin-polarised): 50 s (392 k-points) and 97 s (864 k-points) on 16 vCPUs (Intel Xeon)."]}}